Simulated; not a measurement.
{"formula": "La3Pt3Ga8", "space_group": "C2/m", "property": "optical response and colour of a metal", "method": {"name": "r²SCAN", "program": "dft", "known_error": "In our tests on 21 metals, its reflectance near 633 nm missed the measured one by 4 percentage points in the median, but by 19 to 28 in copper, TiN and AuAl₂, and in an earlier test by 38 in VN."}, "notes": ["The spectrum is that of independent particles, without local fields or spin–orbit coupling. The free electrons' damping isn't calculated, but taken as 0.1 eV. The transitions between bands are smeared by 0.1 eV, and their lifetimes, which would smooth peaks and dips, are left out.", "A reflectance is a flat surface's at normal incidence, and the colour is that of its mirror reflection in daylight. They and ε are means over polarisations. The film is free-standing and has that mean ε, and the sunlight is AM1.5G. The sphere is far smaller than the wavelength, and a value for a range is a mean over photon energy.", "r²SCAN misplaces the f levels of La, so the transitions from or to them are unreliable.", "The lowest plasmon is taken as the first energy at which ε₁ rises through zero with an ε₂ under 2, or under 5 if that zero is sharp. The strongest peak of energy loss can lie far higher. Over 8 eV ε₁ often grazes zero, so the plasmon can be many eV wide, and another zero could have counted. Its energy hasn't been tested against measurement."], "structure": {"cell": {"a": 16.111, "b": 4.488, "c": 9.088, "beta": 123.42}, "sites": [["La", "2a", 0, 0, 0], ["La", "4i", 0.29, 0, 0.3016], ["Pt", "2c", 0, 0, 0.5], ["Pt", "4i", 0.3514, 0, 0.9974], ["Ga", "4i", 0.1365, 0, 0.4247], ["Ga", "4i", 0.1556, 0, 0.8738], ["Ga", "4i", 0.3471, 0, 0.7132], ["Ga", "4i", 0.4942, 0, 0.3203]], "relaxed_in": "r²SCAN", "starting_structure": "a calculated one from the Alexandria database"}, "values": {"unscreened_plasma_energy_of_free_electrons_eV": 3.02, "least_unscreened_plasma_energy_over_polarisations_eV": 2.33, "polarisation_of_plasmon_and_onset": "in the direction in which the crystal conducts best", "lowest_plasmon_eV": 13.71, "interband_onset_eV": null, "reflectance_percent": {"450 nm": 56, "550 nm": 58, "633 nm": 59, "650 nm": 60}, "permittivity_at_633_nm": {"ε1": -2.2, "ε2": 25}, "interband_ε2": {"0.5 eV": 71, "0.75 eV": 53, "1 eV": 42, "1.25 eV": 35, "1.5 eV": 30, "2 eV": 24, "3 eV": 14, "5 eV": 9.1}, "plasmonic_quality_−ε1/ε2_at_633_nm": 0.09, "colour_CIELAB": {"L*": 81, "a*": 1, "b*": 2, "C*": 2}, "sunlight_absorbed_by_an_opaque_piece_percent": 39, "daylight_through_a_10_nm_film_percent": 20, "width_of_hyperbolic_range_eV": 0.0, "absorption_of_a_small_sphere_in_water_um2_per_um3": {"400 to 700 nm": 14, "700 to 1350 nm": 4.1}, "mean_interband_ε2_from_800_to_2500_nm": 44}, "ground_state": {"method": "r²SCAN", "program": "dft", "energy_above_hull_meV_per_atom": 91, "magnetic_order": "none"}, "notes_on_the_results": {"notes": ["The free electrons' plasma energy is 3.02 eV (3.9 along b, 2.6 nearly perpendicular to the bc plane and 2.3 at 10° from c). The plasmon is given for light polarised in the direction in which the crystal conducts best. With the transitions between bands, the lowest plasmon lies at 13.71 eV, where that polarisation's ε₁ rises through zero and ε₂, with the free electrons' part, is 0.69.", "For light polarised in the direction in which the crystal conducts best, the ε₂ of the transitions between bands is already over 1 at 0.3 eV, the lowest energy that is looked at, so no onset is given. A clear window, in which it stays under 1 just above the plasmon, is looked for only where the plasmon lies under 5 eV.", "At 633 nm, by axis, ε is −6.7 + 19i along b, −6.2 + 30i perpendicular to the bc plane and 6.3 + 25i along c. Depending on the polarisation, the reflectance runs from 54 to 64%, a contrast of 10 points.", "The absorption of a small sphere of it in water has no strong, clear peak between 0.5 and 5 eV, but rises to 57 μm² per μm³ by 5 eV. The sphere's plasmon needs ε₁ near −3.5 and a small ε₂.", "From 0.33 eV to 2.32 eV, ε₁ is negative for one polarisation and positive for another. But to count as hyperbolic it has to be larger in size than ε₂ in both, and no such range is 0.05 eV wide. Within that stretch it comes nearest at 1.07 eV, where ε is −17 + 44i along b and 12 + 35i at 22° from c."]}, "run_times": {"this_property": ["r²SCAN single point with independent-particle optics (14 atoms, 240 k-points, 227 bands, k·p interpolation between the k-points): 2.1 min on 16 vCPUs (Intel Xeon)."]}}